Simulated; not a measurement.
{"formula": "BaC2O4·2H2O", "space_group": "P2_1/c", "property": "spin–orbit splittings at the band edges", "method": {"name": "r²SCAN with spin–orbit coupling", "program": "dft", "known_error": "In our tests on 11 semiconductors with no atom heavier than tellurium, r²SCAN's split-off energies were typically 5% under the measured ones (in Carrier and Wei, arXiv:cond-mat/0403409), while its gaps are usually too narrow, and its spin splittings have had only one test against measurement (Sakano et al., arXiv:1205.3005)."}, "notes": ["The bands, and so the gap, were made self-consistent with spin–orbit coupling, with no atom moved.", "The crystal has an inversion, which with time reversal keeps every level twofold, so no band's spins are split.", "Coordinates of k are in the reciprocal axes of the conventional cell.", "The remaining notes are on the crystal's structure and ground state.", "The gap in r²SCAN+rVV10 is typically 20 to 30% too narrow, by our tests."], "values": {"r²SCAN_gap_without_the_coupling_eV": 3.78, "r²SCAN_gap_with_the_coupling_eV": 3.78, "valence_top_at": "near k = (0.04, 0, −0.04)", "conduction_bottom_at": "zone-boundary point k = (0.5, 0, 0)", "valence_spin_splitting_meV": 0, "valence_spin_splitting_coefficient_α_eV_Å": 0, "conduction_spin_splitting_meV": 0, "conduction_spin_splitting_coefficient_α_eV_Å": 0}, "structure": {"cell": {"a": 7.394, "b": 11.011, "c": 6.994, "beta": 105.9}, "sites": [["Ba", "4e", 0.1941, 0.0093, 0.2888], ["H", "4e", 0.2522, 0.2175, 0.9022], ["H", "4e", 0.3632, 0.5227, 0.2747], ["H", "4e", 0.4058, 0.1109, 0.7366], ["H", "4e", 0.4643, 0.242, 0.4653], ["C", "4e", 0.0378, 0.7469, 0.4894], ["C", "4e", 0.2086, 0.6994, 0.4206], ["O", "4e", 0.0125, 0.6412, 0.9954], ["O", "4e", 0.0615, 0.1652, 0.9622], ["O", "4e", 0.2296, 0.5862, 0.4241], ["O", "4e", 0.3107, 0.7237, 0.8687], ["O", "4e", 0.353, 0.2524, 0.8508], ["O", "4e", 0.4199, 0.028, 0.6902]], "relaxed_in": "r²SCAN+rVV10", "starting_structure": "a calculated one from the Materials Project"}, "ground_state": {"method": "r²SCAN+rVV10", "program": "dft", "energy_above_hull_meV_per_atom": 29, "magnetic_order": "none"}, "notes_on_the_results": {"notes": ["Without the coupling, neither edge is a threefold level that lies clear of the other bands, so no split-off energy is given."]}, "run_times": {"this_property": ["r²SCAN single point, 2 runs (52 atoms): 10 s (20 k-points) and 24 s (90 k-points) on 16 vCPUs (AMD EPYC).", "r²SCAN single point with band energies, 2 runs (52 atoms, 20 k-points): 14 s (bands at 11 k-points) and 20 s (bands at 61 k-points) on 16 vCPUs (AMD EPYC).", "r²SCAN+SOC single point with band energies (52 atoms, 20 k-points, with a search for the band edges over many further k-points): 55 s on 16 vCPUs (AMD EPYC).", "Together these used 33 vCPU-minutes."]}}